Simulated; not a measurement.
{"formula": "BaSr(CN2)I2", "space_group": "Cm", "property": "refractive index and optical absorption", "method": {"name": "r²SCAN+rVV10 by independent particles, moved to HSE06's gap, without excitons, local fields, phonons or spin–orbit coupling", "program": "dft", "known_error": "In our tests on 54 crystals with direct gaps over 1.2 eV, it missed the refractive index measured below the gap by 3% on average, while Abbe numbers were about a quarter too high, and absorption near the edge was often only half the measured."}, "notes": ["Local fields, which are strong in a molecule or a molecular ion, would lower the index most along its bonds, and can halve the birefringence. If p, d or f levels of I form a band edge, spin–orbit coupling mixes them, which can brighten a weak or forbidden transition, though not one that parity forbids, and can shrink the spread between polarisations.", "The onsets rest on HSE06's gap, which is too narrow in such halides, and leave out excitons, which lower a real edge and so take back part of that error. In our tests on five, that gap lay from 1.5 eV under the measured edge of absorption to 0.3 above it.", "Coordinates of k are in the reciprocal axes of the conventional cell.", "The remaining notes are on the crystal's structure and ground state.", "The gap in r²SCAN+rVV10 is typically 20 to 30% too narrow, by our tests."], "caution": "Some of these results are doubtful; see the notes after them.", "structure": {"cell": {"a": 10.506, "b": 4.608, "c": 8.066, "beta": 95.81}, "sites": [["Ba", "2a", 0, 0, 0], ["Sr", "2a", 0.3539, 0, 0.6161], ["C", "2a", 0.6725, 0, 0.7977], ["N", "2a", 0.5619, 0, 0.8364], ["N", "2a", 0.783, 0, 0.7584], ["I", "2a", 0.0455, 0, 0.474], ["I", "2a", 0.3087, 0, 0.1688]], "relaxed_in": "r²SCAN+rVV10", "starting_structure": "a calculated one from the Open Quantum Materials Database"}, "values": {"refractive_index_at_long_wavelengths": 1.93, "electronic_permittivity": 3.71, "refractive_index_at_589_nm": 1.98, "refractive_index_at_589_nm_by_polarisation": {"along b": 1.88, "at 20° from c": 1.91, "at 14° from a": 2.13}, "birefringence_at_long_wavelengths": 0.224, "birefringence_at_589_nm": 0.248, "abbe_number": 27, "onset_of_direct_absorption_at_1_per_μm_eV": 5.01, "onset_above_band_gap_eV": 0.3, "onset_of_direct_absorption_at_10_per_μm_eV": 5.3, "direct_absorption_at_589_nm_per_μm": 0, "efficiency_of_an_ideal_solar_cell_0.5_μm_thick_by_direct_absorption_percent": 0.0}, "ground_state": {"method": "r²SCAN+rVV10", "program": "dft", "energy_above_hull_meV_per_atom": 48, "magnetic_order": "none"}, "notes_on_the_results": {"notes": ["Every transition is moved up by 0.69 eV, which makes the least direct gap 4.91 eV, as in HSE06. The band gap in HSE06 is 4.70 eV, and without phonons nothing is absorbed between the two.", "The transition across r²SCAN+rVV10's least direct gap, at the zone-boundary point k = (1, 0, 0), is forbidden or nearly so: its Kane energy 2|p|²/m is under 0.01 eV. The first transition at that point whose mean Kane energy is 1 eV or more lies 1.06 eV higher.", "Some polarisation reaches 1 per μm at 4.98 eV, and at 5.09 eV all of them do, a spread of 0.11 eV. The first polarisation lies at 47° from a and the last along b, 90° apart.", "Up to 12 eV, the mean ε₂, smoothed by 0.1 eV, has a peak of 6.8 at 7.1 eV.", "Spin–orbit coupling, which is left out, narrows the least direct gap by 0.13 eV, and may move the onsets by as much."]}, "run_times": {"this_property": ["HSE06 single point with band energies (7 atoms, 30 k-points, bands at 7 k-points): 26 s on 16 vCPUs (Intel Xeon).", "r²SCAN+rVV10 single point with independent-particle optics (7 atoms, 96 k-points, 24-point k-mesh for the optics, 80 bands, k·p interpolation between the k-points): 62 s on 4 vCPUs (Intel Xeon).", "r²SCAN+rVV10 single point with independent-particle optics (7 atoms, 96 k-points, 1 k-point for the optics, 28 empty bands): 57 s on 4 vCPUs (Intel Xeon).", "Together these used 15 vCPU-minutes."]}}